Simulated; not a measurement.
{"formula": "V4O5F7", "space_group": "P1", "property": "magnetic ordering temperature, exchange couplings and magnons", "method": {"name": "r²SCAN+U (U = 1 eV on V) fit to collinear orders' energies, with a classical Monte Carlo", "program": "The DFT code and UppASD 6.0.2", "known_error": "On oxides and fluorides with a U it was mostly too low, and came within a quarter of the measured ordering temperature for 7 of 9 in our first test but only 1 of 11 in a second, where it gave 0.1 to 2 times the measured one, and it was far too high for a ferromagnetic iodide."}, "notes": ["The couplings are from the energies of collinear orders, with the relaxed crystal held. 24 runs were made, in cells of up to 32 atoms. The k-meshes have 24 to 60 points.", "The magnons are from linear spin-wave theory without anisotropy.", "The Curie–Weiss temperature is much rougher than an ordering temperature, and can have the wrong sign where couplings compete.", "A coupling's neighbours are the number of such pairs that an atom of its first site has, on average.", "With the same couplings, quantum spins S would have mean-field and Curie–Weiss temperatures (S + 1)/S times as large as these classical ones.", "With a U the couplings and magnons may still be too strong. Classical spins order too low, which can hide that in the temperature.", "An element's sites are numbered as they come in the structure.", "The remaining notes are on the crystal's structure and ground state.", "In our tests on five chlorides and bromides, the gap in r²SCAN with a U was up to 1.5 eV too narrow. We have tested no fluoride, whose gap may be several eV too narrow.", "r²SCAN+U can choose the wrong magnetic order, or give one to a crystal that really has none.", "A U can give moments to a compound with one d electron that really has none, as it does the metal SrVO₃, and VO₂, whose ions really pair."], "caution": "Some of these results are doubtful; see the notes after them.", "structure": {"cell": {"a": 5.267, "b": 5.145, "c": 8.829, "alpha": 90.4, "beta": 106.15, "gamma": 118.83}, "sites": [["V", "1a", 0, 0, 0], ["V", "1a", -0.0049, 0.5227, 0.4943], ["V", "1a", 0.4494, 0.2273, 0.7437], ["V", "1a", 0.5204, 0.7646, 0.253], ["O", "1a", 0.2219, 0.9328, 0.6012], ["O", "1a", 0.2101, 0.5543, 0.3889], ["O", "1a", 0.2316, 0.0633, 0.8962], ["O", "1a", 0.7075, 0.9487, 0.1346], ["O", "1a", 0.7146, 0.6033, 0.3438], ["F", "1a", 0.2036, 0.4268, 0.0982], ["F", "1a", 0.2236, 0.9232, 0.1875], ["F", "1a", 0.2219, 0.4344, 0.684], ["F", "1a", 0.726, 0.4729, 0.6374], ["F", "1a", 0.7094, 0.0848, 0.4292], ["F", "1a", 0.7237, 0.0822, 0.8402], ["F", "1a", 0.7271, 0.5806, 0.9287]], "relaxed_in": "r²SCAN+U (U = 1 eV on V)", "starting_structure": "a calculated one from the Alexandria database"}, "values": {"neel_temperature_K": null, "mean_field_temperature_K": 148, "curie_weiss_temperature_K": 119, "model_keeps_the_order": true, "magnon_bandwidth_meV": 155, "fastest_magnon_speed_km_per_s": 5.3, "slowest_magnon_speed_km_per_s": 0.64, "mean_spins_with_what_they_induce_μB": {"V1": 1.0, "V2": 1.0, "V3": 1.0}, "chief_couplings": [{"pair": "V2–V3", "distance_Å": 3.51, "neighbours": 1, "spins": "parallel", "J_meV": 25.6}, {"pair": "V2–V3", "distance_Å": 3.67, "neighbours": 1, "spins": "opposed", "J_meV": -0.13}, {"pair": "V2–V3", "distance_Å": 3.84, "neighbours": 1, "spins": "parallel", "J_meV": 0.48}, {"pair": "V1–V3", "distance_Å": 3.53, "neighbours": 1, "spins": "parallel", "J_meV": 23.3}, {"pair": "V1–V3", "distance_Å": 3.8, "neighbours": 1, "spins": "parallel", "J_meV": 0.6}, {"pair": "V1–V3", "distance_Å": 3.82, "neighbours": 1, "spins": "opposed", "J_meV": 0.8}, {"pair": "V1–V2", "distance_Å": 5.02, "neighbours": 1, "spins": "opposed", "J_meV": -1.0}, {"pair": "V1–V2", "distance_Å": 5.07, "neighbours": 1, "spins": "parallel", "J_meV": 0.42}, {"pair": "V1–V2", "distance_Å": 5.12, "neighbours": 1, "spins": "parallel", "J_meV": -0.13}, {"pair": "V1–V2", "distance_Å": 5.22, "neighbours": 1, "spins": "opposed", "J_meV": -2.4}, {"pair": "V1–V2", "distance_Å": 5.22, "neighbours": 1, "spins": "opposed", "J_meV": 1.8}, {"pair": "V2–V2", "distance_Å": 5.14, "neighbours": 2, "spins": "opposed", "J_meV": -1.3}, {"pair": "V2–V2", "distance_Å": 5.27, "neighbours": 2, "spins": "opposed", "J_meV": -0.8}, {"pair": "V3–V3", "distance_Å": 5.14, "neighbours": 2, "spins": "opposed", "J_meV": -1.1}]}, "ground_state": {"method": "r²SCAN+U", "program": "dft", "energy_above_hull_meV_per_atom": 10, "magnetic_order": "antiferromagnetic"}, "notes_on_the_results": {"notes": ["They are fitted to E = −Σ J e·e over pairs of unit vectors, so a positive J favours parallel spins. There are 16 couplings, out to 5.3 Å, which take in those of longer bonds. Of the couplings, 2 are too small to tell from none, and taken as none. The fit has no separate term for one bond within that reach, at 5.27 Å, so its coupling is either missing or taken in by others. The fit misses the energies by 0.06 meV per spin, where those energies span 37 meV per spin.", "All of one atom's couplings add up to: V1 +25.0, V2 +32.4, V3 +51.5 meV. In such a sum each counts as positive where it favours this order. In the model, parallel spins lie 2.7 meV per spin above this order, with the structure held.", "In the model this order is stable against every small turn, so no spiral, canting or other order lies lower.", "In a classical Monte Carlo (UppASD) it orders at 24 K, against 148 K in mean field. In one direction the order has next to no stiffness, so the Monte Carlo's figure depends much on the shape of the sample that was simulated, and isn't given as a value."]}, "run_times": {"this_property": ["r²SCAN+U single point, 24 runs (spin-polarised): from 18 s (16 atoms, 60 k-points) to 70 s (32 atoms, 30 k-points) on 16 vCPUs, summing to 15 min.", "UppASD, classical Heisenberg Monte Carlo temperature scan with the model's ground state and spin waves (6 spins and 28 couplings per cell, supercells of some thousands of spins): 18 s on 16 vCPUs (AMD EPYC).", "Together these used 4.0 vCPU-hours."]}}